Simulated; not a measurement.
{"formula": "Y5SbTe5", "space_group": "C2/m", "property": "electric field gradients and quadrupole couplings", "method": {"name": "r²SCAN+rVV10", "program": "dft", "known_error": "In our tests on 74 crystals, 83 quadrupole couplings of various elements lay typically 10% from the measured ones, and within 25% four times in five, though small ones can be far off."}, "notes": ["The gradients are for atoms at rest. Vzz is the tensor's principal value of largest size. A coupling is the size of eQVzz/h, for the isotope's tabulated quadrupole moment Q (Stone, IAEA, INDC(NDS)-0833, 2021). A site's number counts its element's sites in the structure's order.", "Spin–orbit coupling is left out, which can move the gradients at and beside Sb and Te. In our tests it moved some heavy elements' by next to nothing, and Bi's in Bi₂Se₃ by over half."], "caution": "Some of these results are doubtful; see the notes after them.", "values": {"sites": {"Y1": {"Vzz_1e21_V_per_m2": -2.85, "asymmetry": 0.43}, "Y2": {"Vzz_1e21_V_per_m2": 2.7, "asymmetry": 0.63}, "Y3": {"Vzz_1e21_V_per_m2": -1.71, "asymmetry": 0.97}, "Sb": {"Vzz_1e21_V_per_m2": 3.27, "asymmetry": 0.12, "Vzz_axis": "along b (towards a neighbouring Y)", "isotope": "121Sb", "quadrupole_coupling_size_MHz": 42.9, "highest_NQR_line_MHz": 12.8}, "Te1": {"Vzz_1e21_V_per_m2": -9.69, "asymmetry": 0.06}, "Te2": {"Vzz_1e21_V_per_m2": -2.81, "asymmetry": 0.29}, "Te3": {"Vzz_1e21_V_per_m2": -3.73, "asymmetry": 0.18}}}, "structure": {"cell": {"a": 13.679, "b": 6.145, "c": 8.643, "beta": 108.38}, "sites": [["Y", "2a", 0, 0, 0], ["Y", "4i", 0.3368, 0, 0.1689], ["Y", "4i", 0.3374, 0, 0.6684], ["Sb", "2b", 0, 0.5, 0], ["Te", "2d", 0, 0.5, 0.5], ["Te", "4i", 0.1648, 0, 0.3372], ["Te", "4i", 0.1658, 0, 0.8289]], "relaxed_in": "r²SCAN+rVV10", "starting_structure": "a calculated one from the Alexandria database"}, "ground_state": {"method": "r²SCAN+rVV10", "program": "dft", "energy_above_hull_meV_per_atom": 0, "magnetic_order": "none"}, "notes_on_the_results": {"notes": ["By Löwdin's projections, Sb's p orbital along the axis of Vzz holds 1.33 electrons, and the two across it 1.35 each on average. These counts move charge from anions to cations, so they compare only between sites with like neighbours, and to about 0.03 electron. In our tests an imbalance of under 0.2 electron followed the gradient poorly.", "At Y1, Y2, Y3, Te1, Te2 and Te3, a coarser mesh of k-points may change the gradient by up to a quarter, or by 0.04 × 10²¹ V/m² where it is small.", "Where the asymmetry is near 1, Vzz's sign and axis say little."]}, "run_times": {"this_property": ["r²SCAN+rVV10 single point with electric field gradients, 2 runs (11 atoms): 17 s (288 k-points) and 28 s (576 k-points) on 16 vCPUs (AMD EPYC).", "r²SCAN+rVV10 single point (11 atoms, 288 k-points): 29 s on 16 vCPUs (AMD EPYC).", "Together these used 20 vCPU-minutes."]}}